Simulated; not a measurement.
{"material": "amorphous In₇₀Sn₁₈W₁₂ oxide", "family": "amorphous oxide semiconductors", "design": {"base": "In", "second": "W", "second_percent": 12, "third": "Sn", "third_percent": 18, "fourth": null, "fourth_percent": 0}, "nominal_atomic_percent": {"In": 25.27, "O": 63.9, "Sn": 6.5, "W": 4.33}, "method": "One cell of this glass, which learned potentials quenched from the melt and DFT then relaxed. One cell's values scatter about the glass's. Springs kept the hot anions from pairing. So fast a quench leaves more disorder than a real glass has, and the composition may really crystallise or unmix. VASP then calculated the cells in r²SCAN+rVV10 at one k-point, without spin. A learned potential proposes how the ions follow a strain or a field, and directions in which it slides are pinned. That can leave one cell's modulus a fifth too high. The moduli are Voigt's averages, an upper bound. Neighbours are counted within 1.32 times the cation's usual distance to its three nearest anions, and their means are over the cations. The mean bond length averages each kind of bond's median. The formation energy is from the elements' crystals and molecules, with no correction. The electrons' responses are plain r²SCAN's. The spectrum is of independent electrons on a finer mesh, with the empty bands raised by HSE06's shift. Tauc's line is fitted where α is 30,000 to 200,000 per cm, and no gap is given where it ends well below the cells' lowest transitions. The index is at 633 nm, from ε∞ in a finite field, with that spectrum's dispersion.", "check_against_measurements": {"summary": "Against measurements on dense films and bulk glasses of oxides and oxynitrides, this method's mean error, and its root-mean-square error in a change, were: density 1% low and 5% (45 cases); Young's modulus 18% low and 21% (29 cases); index 1% high and 3% (34 cases); dielectric constant κ 3% low and 37% (76 cases); Tauc gap 13% low and 23% (31 cases, and 1 with no value). Over amorphous materials of all sorts, they were 1% high and 2% for 50 bond lengths, and 1% high and 13% for 53 coordination numbers. No formation energy or thermal conductivity was compared.", "properties": {"density": {"bar": "met", "least_change_taken_as_resolved": "12%"}, "Young's modulus": {"bar": "missed, with an error in a change of 21% (23% among films), against a bar of 11% and 64% for predicting no change", "least_change_taken_as_resolved": "26%"}, "refractive index": {"bar": "missed, with an error in a change of 4.1% among films, against a bar of 3.5% and 19% for predicting no change", "least_change_taken_as_resolved": "7%"}, "dielectric constant κ": {"bar": "missed, with an error in a change of 37% (45% among films), against a bar of 15% and 90% for predicting no change", "least_change_taken_as_resolved": "57%"}, "mean bond length": {"bar": "missed, with an error in a change of 2.7% among films, against a bar of 2% and 22% for predicting no change", "least_change_taken_as_resolved": "4%"}, "mean coordination number": {"bar": "missed, with an error in a change of 13% (15% among films), against a bar of 10% and 69% for predicting no change", "least_change_taken_as_resolved": "17%"}}}, "atoms_in_the_cell": {"In": 26, "O": 65, "Sn": 7, "W": 4}, "density_g_per_cm3": 6.749, "youngs_modulus_gpa": 103.879, "mean_coordination": 5.73, "mean_bond_length_angstrom": 2.113, "formation_energy_ev_per_atom": -1.844, "bulk_modulus_gpa": 87.804, "shear_modulus_gpa": 39.867, "failures": [], "structure_from_the_learned_potential": {"cubic_cell_side_angstrom": 11.144, "positions_angstrom": {"In": [[10.082, 2.24, 8.11], [4.606, 6.017, 10.265], [7.205, 4.708, 1.336], [9.38, 7.675, 11.141], [10.64, 4.9, 5.707], [10.794, 0.016, 5.613], [9.108, 8.23, 7.08], [9.973, 5.6, 2.706], [2.828, 9.394, 6.631], [7.978, 5.236, 8.161], [0.959, 1.791, 10.744], [6.18, 8.573, 8.468], [1.521, 7.773, 0.968], [10.59, 4.83, 10.711], [10.169, 10.659, 1.586], [5.287, 9.58, 0.268], [2.986, 4.313, 1.342], [2.602, 9.641, 3.348], [7.615, 10.766, 5.506], [0.01, 8.072, 4.596], [2.641, 5.802, 4.69], [6.839, 4.829, 4.667], [5.355, 7.872, 5.191], [8.722, 2.401, 3.491], [2.309, 4.127, 9.219], [8.665, 2.107, 0.038]], "O": [[7.609, 9.956, 7.451], [9.609, 9.452, 5.528], [6.708, 3.044, 11.109], [6.368, 6.629, 3.723], [0.171, 8.91, 11.066], [4.042, 3.94, 10.495], [6.931, 9.133, 4.478], [10.94, 0.103, 3.478], [5.229, 7.911, 10.146], [9.981, 0.013, 10.535], [3.655, 3.299, 7.712], [0.724, 0.918, 1.414], [4.096, 10.13, 9.437], [3.422, 8.914, 1.406], [7.41, 7.137, 7.352], [9.203, 4.011, 1.143], [8.917, 1.179, 5.226], [10.719, 6.884, 6.669], [2.23, 7.341, 6.063], [2.027, 3.013, 2.675], [9.032, 4.55, 4.398], [4.024, 10.182, 4.939], [9.569, 8.896, 9.056], [1.61, 0.148, 9.597], [4.726, 8.589, 7.013], [3.683, 7.807, 3.879], [5.441, 0.536, 0.455], [6.967, 3.524, 3.078], [3.137, 1.602, 10.628], [7.023, 9.774, 10.081], [3.65, 5.357, 2.981], [10.974, 6.381, 0.965], [1.464, 8.758, 8.268], [0.901, 1.711, 5.277], [6.737, 4.233, 6.615], [3.326, 5.903, 8.406], [3.742, 2.432, 5.093], [8.993, 5.982, 9.882], [10.353, 2.8, 10.126], [0.758, 5.599, 9.155], [5.479, 0.836, 3.213], [2.62, 0.596, 3.518], [8.846, 9.096, 1.493], [1.141, 2.567, 8.202], [5.991, 8.475, 1.89], [3.007, 0.5, 7.257], [1.251, 9.726, 5.311], [8.257, 6.528, 1.56], [5.044, 1.518, 9.148], [4.667, 5.724, 5.617], [10.39, 0.115, 7.822], [5.476, 5.7, 1.014], [1.386, 3.828, 0.01], [8.219, 1.585, 9.092], [8.726, 1.097, 1.807], [3.0, 6.381, 0.595], [4.495, 2.752, 1.604], [6.02, 5.225, 8.934], [9.613, 4.105, 7.384], [0.872, 8.671, 2.736], [9.325, 7.312, 3.879], [0.517, 5.96, 4.064], [10.757, 2.833, 3.294], [5.859, 0.758, 5.868], [1.58, 4.509, 6.123]], "Sn": [[7.726, 8.048, 2.888], [4.911, 4.8, 7.341], [2.24, 2.584, 6.459], [1.412, 6.775, 7.749], [8.438, 10.76, 9.131], [4.517, 7.059, 2.171], [0.192, 9.941, 9.34]], "W": [[5.037, 2.22, 0.036], [3.519, 0.571, 9.034], [4.546, 0.816, 4.642], [1.011, 1.643, 3.172]]}}, "structure_relaxed_by_dft": {"cubic_cell_side_angstrom": 11.122, "positions_angstrom": {"In": [[10.048, 2.224, 8.083], [4.588, 6.008, 10.245], [7.198, 4.689, 1.332], [9.337, 7.663, 11.111], [10.624, 4.878, 5.678], [10.763, 0.014, 5.619], [9.075, 8.2, 7.035], [9.955, 5.579, 2.697], [2.829, 9.385, 6.605], [7.962, 5.209, 8.135], [0.952, 1.778, 10.735], [6.161, 8.541, 8.457], [1.514, 7.764, 0.981], [10.57, 4.818, 10.689], [10.194, 10.605, 1.598], [5.271, 9.56, 0.281], [2.982, 4.301, 1.345], [2.609, 9.639, 3.322], [7.579, 10.764, 5.509], [0.02, 8.058, 4.58], [2.649, 5.783, 4.674], [6.806, 4.814, 4.66], [5.343, 7.875, 5.18], [8.702, 2.39, 3.49], [2.296, 4.115, 9.204], [8.651, 2.083, 0.045]], "O": [[7.571, 9.931, 7.446], [9.573, 9.44, 5.497], [6.71, 3.045, 11.079], [6.344, 6.617, 3.708], [0.175, 8.894, 11.041], [4.039, 3.931, 10.47], [6.919, 9.125, 4.463], [10.9, 0.143, 3.492], [5.14, 7.918, 10.11], [9.986, 0.005, 10.519], [3.654, 3.284, 7.704], [0.741, 0.92, 1.441], [4.133, 10.142, 9.372], [3.4, 8.938, 1.394], [7.375, 7.105, 7.307], [9.205, 3.988, 1.159], [8.892, 1.204, 5.259], [10.699, 6.862, 6.642], [2.224, 7.332, 6.037], [2.014, 3.027, 2.68], [8.996, 4.553, 4.401], [4.044, 10.144, 4.901], [9.558, 8.858, 9.017], [1.616, 0.149, 9.551], [4.714, 8.577, 7.002], [3.656, 7.777, 3.86], [5.461, 0.532, 0.443], [6.946, 3.505, 3.071], [3.134, 1.585, 10.628], [7.055, 9.681, 10.104], [3.687, 5.301, 2.995], [10.95, 6.377, 0.957], [1.469, 8.728, 8.251], [0.872, 1.735, 5.282], [6.72, 4.184, 6.606], [3.312, 5.893, 8.387], [3.746, 2.466, 5.074], [8.962, 5.959, 9.858], [10.326, 2.787, 10.097], [0.743, 5.584, 9.129], [5.499, 0.849, 3.211], [2.627, 0.615, 3.555], [8.835, 9.077, 1.503], [1.14, 2.552, 8.182], [5.977, 8.447, 1.882], [3.013, 0.52, 7.2], [1.243, 9.721, 5.304], [8.233, 6.513, 1.556], [5.029, 1.559, 9.129], [4.67, 5.724, 5.62], [10.373, 0.099, 7.804], [5.474, 5.682, 0.999], [1.378, 3.818, 0.015], [8.185, 1.557, 9.076], [8.732, 1.073, 1.813], [2.995, 6.371, 0.629], [4.49, 2.755, 1.608], [6.013, 5.239, 8.919], [9.593, 4.085, 7.354], [0.829, 8.724, 2.71], [9.308, 7.291, 3.877], [0.536, 5.954, 4.032], [10.731, 2.877, 3.305], [5.82, 0.761, 5.884], [1.582, 4.504, 6.117]], "Sn": [[7.715, 8.032, 2.889], [4.908, 4.78, 7.332], [2.245, 2.578, 6.445], [1.412, 6.752, 7.721], [8.42, 10.715, 9.124], [4.527, 7.017, 2.182], [0.195, 9.909, 9.312]], "W": [[5.032, 2.221, 0.032], [3.504, 0.596, 8.997], [4.527, 0.829, 4.621], [0.995, 1.667, 3.203]]}}, "run_times": ["melt and quench on the learned potential PET-MAD-S 1.6, 6 runs (98 to 103 atoms): 5,895 to 16,705 s each on 4 vCPUs (AMD EPYC, Intel Xeon).", "r²SCAN+rVV10 relaxation in VASP, 6 runs (98 to 103 atoms): 705 to 4,088 s each on 16 vCPUs (AMD EPYC, Intel Xeon).", "r²SCAN response to a field in VASP, 4 runs (98 to 103 atoms): 1,680 to 3,121 s each on 16 vCPUs (AMD EPYC, Intel Xeon).", "r²SCAN+rVV10 force constants in VASP, 4 runs (98 to 103 atoms): 870 to 1,273 s each on 16 vCPUs (AMD EPYC, Intel Xeon).", "r²SCAN+rVV10 elastic constants in VASP, 6 runs (98 to 103 atoms): 1,344 to 2,433 s each on 16 vCPUs (AMD EPYC, Intel Xeon).", "HSE06 levels in VASP, 4 runs (98 to 103 atoms): 235 to 465 s each on 16 vCPUs (AMD EPYC, Intel Xeon).", "r²SCAN optical spectrum in VASP, 4 runs (98 to 103 atoms): 1,328 to 3,292 s each on 16 vCPUs (AMD EPYC, Intel Xeon)."]}